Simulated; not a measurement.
{"formula": "LaMnO4", "space_group": "P2_1/c", "property": "phonon spectrum", "method": {"name": "harmonic phonons by finite displacements in r²SCAN+U", "program": "The DFT code for the forces and phonopy 4.13 for the interpolation, with our own scripts for the force constants and sums", "known_error": "In our tests of r²SCAN on magnetic insulators, mostly with a U, the highest optical frequency at Γ, without any longitudinal shift, was typically 1% from the measured one and at worst 35% (17 crystals), and the entropy, which lacks the spins' part, up to 22% too low (4)."}, "notes": ["The force constants are from frozen waves at 8 distinct wavevectors, on a superlattice that is at least 13 Å across.", "The LO–TO splitting is from Born charges and ε∞ found by perturbation theory with PBEsol+U, on the crystal as relaxed in PBEsol+U, with a U of 3.9 eV on Mn, so the longitudinal modes and the highest frequency are less sure than the rest.", "The optical frequencies at Γ are without the shift of the longitudinal modes.", "The sums over the modes are given whether or not the crystal survives to each temperature, and leave out anharmonicity, thermal expansion and the spins' part.", "An instability between the calculated wavevectors could be missed, as could a weak one to a uniform strain.", "The Debye temperature is that of a Debye spectrum with the same mean frequency, and can lie far from the usual one, which rests on the sound waves.", "The dispersion's lines are in the reciprocal axes of the conventional cell, and run from Γ up to the wave that doubles the primitive cell. A point with * is interpolated, which is least sure for the lowest branches, and can make a real mode imaginary. At ζ = 0 the longitudinal modes have their shift for that direction.", "Wavevectors q are in the reciprocal axes of the conventional cell.", "The remaining notes are on the crystal's structure and ground state.", "In our tests on oxides, the gap in r²SCAN with a U missed measured ones by 0.5 eV on average, and was about as often too wide as too narrow.", "r²SCAN+U can choose the wrong magnetic order, or give one to a crystal that really has none."], "caution": "The crystal's structure or ground state is in some doubt; see the notes after the results.", "values": {"has_imaginary_modes": false, "highest_frequency_cm-1": 905, "optical_frequencies_at_gamma_cm-1": [67, 74, 75, 84, 92, 96, 97, 103, 109, 120, 121, 123, 129, 143, 149, 151, 154, 156, 158, 163, 166, 178, 187, 197, 204, 217, 218, 221, 230, 239, 246, 246, 251, 285, 291, 294, 301, 306, 328, 329, 331, 346, 351, 370, 374, 374, 378, 380, 380, 391, 421, 433, 439, 744, 747, 766, 771, 773, 779, 785, 787, 814, 817, 818, 819, 828, 837, 838, 839], "highest_longitudinal_frequency_at_gamma_cm-1": 891, "frequencies_at_zone_boundary_cm-1": {"q = (0, 0, 1/2)": [46, 46, 60, 60, 77, 77, 88, 88, 97, 97, 110, 110, 134, 134, 138, 138, 149, 149, 156, 156, 164, 164, 172, 172, 186, 186, 201, 201, 202, 202, 229, 229, 235, 235, 239, 239, 292, 292, 302, 302, 316, 316, 344, 344, 361, 361, 363, 363, 369, 369, 385, 385, 419, 419, 430, 430, 744, 744, 768, 768, 786, 786, 797, 797, 811, 811, 826, 826, 832, 832, 864, 864], "q = (0, 1/2, 0)": [47, 47, 62, 62, 73, 73, 96, 96, 104, 104, 109, 109, 117, 117, 129, 129, 144, 144, 146, 146, 156, 156, 184, 184, 195, 195, 203, 203, 211, 211, 225, 225, 239, 239, 250, 250, 280, 280, 323, 323, 324, 324, 332, 332, 346, 346, 364, 364, 376, 376, 387, 387, 401, 401, 440, 440, 757, 757, 775, 775, 785, 785, 787, 787, 811, 811, 828, 828, 836, 836, 856, 856], "q = (0, 1/2, 1/2)": [52, 52, 77, 77, 82, 82, 96, 96, 101, 101, 111, 111, 124, 124, 130, 130, 152, 152, 163, 163, 170, 170, 170, 170, 181, 181, 208, 208, 209, 209, 222, 222, 226, 226, 244, 244, 298, 298, 300, 300, 326, 326, 338, 338, 354, 354, 358, 358, 376, 376, 388, 388, 415, 415, 428, 428, 755, 755, 761, 761, 780, 780, 788, 788, 823, 823, 828, 828, 842, 842, 854, 854], "q = (1/2, 0, 0)": [59, 69, 74, 78, 85, 85, 101, 101, 115, 117, 120, 122, 124, 130, 139, 147, 151, 153, 156, 161, 171, 173, 175, 181, 192, 193, 195, 200, 211, 219, 224, 225, 239, 244, 245, 274, 275, 300, 300, 310, 317, 323, 334, 337, 358, 359, 361, 363, 365, 368, 372, 383, 409, 419, 422, 452, 748, 750, 752, 762, 767, 789, 790, 797, 803, 806, 822, 829, 832, 840, 858, 905], "q = (1/2, 0, 1/2)": [60, 60, 66, 66, 90, 90, 97, 97, 102, 102, 119, 119, 130, 130, 141, 141, 145, 145, 160, 160, 170, 170, 181, 181, 195, 195, 206, 206, 211, 211, 224, 224, 240, 240, 252, 252, 285, 285, 311, 311, 314, 314, 337, 337, 355, 355, 358, 358, 369, 369, 377, 377, 426, 426, 441, 441, 749, 749, 769, 769, 778, 778, 784, 784, 812, 812, 824, 824, 832, 832, 880, 880], "q = (1/2, 1/2, 1/2)": [66, 66, 87, 87, 92, 92, 98, 98, 112, 112, 114, 114, 131, 131, 136, 136, 153, 153, 155, 155, 173, 173, 186, 186, 189, 189, 204, 204, 212, 212, 218, 218, 243, 243, 254, 254, 285, 285, 306, 306, 332, 332, 336, 336, 349, 349, 358, 358, 369, 369, 377, 377, 419, 419, 442, 442, 755, 755, 766, 766, 771, 771, 793, 793, 806, 806, 827, 827, 832, 832, 878, 878], "q = (1/2, 1/2, 0)": [78, 78, 88, 88, 95, 95, 103, 103, 110, 110, 115, 115, 129, 129, 137, 137, 145, 145, 161, 161, 173, 173, 181, 181, 195, 195, 205, 205, 216, 216, 225, 225, 233, 233, 262, 262, 290, 290, 305, 305, 324, 324, 338, 338, 352, 352, 364, 364, 365, 365, 384, 384, 406, 406, 435, 435, 750, 750, 758, 758, 768, 768, 784, 784, 821, 821, 829, 829, 835, 835, 880, 880]}, "dispersion_cm-1": {"(ζ, 0, 0)": {"ζ = 0": [0, 0, 0, 67, 74, 75, 84, 95, 96, 97, 103, 109, 120, 123, 127, 129, 143, 151, 153, 154, 156, 163, 166, 178, 187, 197, 200, 204, 217, 221, 230, 239, 244, 246, 251, 260, 285, 291, 296, 301, 306, 328, 329, 332, 346, 351, 372, 374, 374, 378, 380, 391, 406, 426, 433, 439, 744, 762, 766, 773, 778, 779, 785, 787, 814, 817, 818, 822, 837, 838, 839, 890], "ζ = 1/4*": [37, 47, 66, 71, 82, 84, 94, 100, 106, 106, 117, 117, 125, 128, 132, 138, 149, 149, 150, 157, 163, 168, 172, 173, 185, 191, 201, 203, 208, 225, 225, 234, 242, 242, 247, 266, 278, 296, 302, 304, 310, 325, 333, 343, 344, 355, 364, 370, 371, 371, 377, 386, 408, 422, 424, 449, 746, 752, 761, 767, 769, 790, 790, 798, 799, 808, 822, 825, 836, 838, 850, 898], "ζ = 1/2": [59, 69, 74, 78, 85, 85, 101, 101, 115, 117, 120, 122, 124, 130, 139, 147, 151, 153, 156, 161, 171, 173, 175, 181, 192, 193, 195, 200, 211, 219, 224, 225, 239, 244, 245, 274, 275, 300, 300, 310, 317, 323, 334, 337, 358, 359, 361, 363, 365, 368, 372, 383, 409, 419, 422, 452, 748, 750, 752, 762, 767, 789, 790, 797, 803, 806, 822, 829, 832, 840, 858, 905]}, "(0, ζ, 0)": {"ζ = 0": [0, 0, 0, 67, 75, 75, 84, 92, 96, 97, 103, 109, 120, 121, 126, 129, 143, 149, 151, 154, 156, 158, 166, 178, 187, 197, 203, 210, 218, 221, 221, 230, 239, 246, 248, 251, 287, 294, 301, 306, 317, 328, 329, 331, 346, 351, 370, 374, 378, 380, 380, 380, 391, 421, 433, 442, 747, 766, 771, 773, 778, 785, 787, 804, 814, 817, 819, 828, 834, 837, 838, 858], "ζ = 1/4*": [24, 34, 61, 68, 69, 78, 83, 94, 96, 100, 103, 107, 120, 121, 128, 131, 141, 144, 148, 154, 157, 161, 172, 181, 188, 198, 203, 206, 212, 218, 227, 228, 235, 244, 248, 251, 283, 285, 313, 314, 320, 327, 329, 332, 344, 355, 360, 374, 375, 378, 383, 387, 392, 413, 437, 441, 750, 764, 772, 773, 781, 786, 786, 799, 807, 815, 825, 831, 834, 838, 844, 859], "ζ = 1/2": [47, 47, 62, 62, 73, 73, 96, 96, 104, 104, 109, 109, 117, 117, 129, 129, 144, 144, 146, 146, 156, 156, 184, 184, 195, 195, 203, 203, 211, 211, 225, 225, 239, 239, 250, 250, 280, 280, 323, 323, 324, 324, 332, 332, 346, 346, 364, 364, 376, 376, 387, 387, 401, 401, 440, 440, 757, 757, 775, 775, 785, 785, 787, 787, 811, 811, 828, 828, 836, 836, 856, 856]}, "(0, 0, ζ)": {"ζ = 0": [0, 0, 0, 67, 74, 75, 84, 92, 96, 97, 103, 109, 120, 123, 129, 133, 143, 151, 153, 154, 156, 158, 163, 178, 187, 197, 199, 204, 217, 221, 224, 230, 239, 246, 248, 251, 285, 291, 301, 301, 306, 328, 329, 346, 347, 351, 374, 374, 378, 378, 380, 384, 391, 433, 438, 439, 744, 747, 766, 773, 779, 785, 787, 811, 814, 817, 818, 821, 837, 838, 839, 863], "ζ = 1/4*": [27, 31, 58, 60, 73, 77, 85, 88, 92, 101, 105, 114, 125, 128, 129, 139, 144, 150, 152, 155, 160, 163, 165, 179, 188, 191, 200, 202, 208, 216, 223, 231, 236, 239, 242, 250, 289, 296, 296, 302, 306, 330, 337, 340, 354, 354, 364, 372, 372, 376, 381, 387, 404, 429, 434, 435, 744, 745, 767, 772, 777, 790, 791, 804, 811, 813, 822, 825, 831, 837, 852, 865], "ζ = 1/2": [46, 46, 60, 60, 77, 77, 88, 88, 97, 97, 110, 110, 134, 134, 138, 138, 149, 149, 156, 156, 164, 164, 172, 172, 186, 186, 201, 201, 202, 202, 229, 229, 235, 235, 239, 239, 292, 292, 302, 302, 316, 316, 344, 344, 361, 361, 363, 363, 369, 369, 385, 385, 419, 419, 430, 430, 744, 744, 768, 768, 786, 786, 797, 797, 811, 811, 826, 826, 832, 832, 864, 864]}}, "density_of_states": {"bin_width_cm-1": 50, "percent_of_modes": [1, 10, 13, 12, 12, 4, 9, 10, 5, 0, 0, 0, 0, 0, 1, 10, 9, 2, 0]}, "mean_frequency_cm-1": 354, "mean_frequency_by_element_cm-1": {"La": 121, "Mn": 367, "O": 409}, "debye_temperature_of_the_mean_frequency_K": 680, "widest_gap_cm-1": 290, "branch_groups": [{"branches": 56, "range_cm-1": [0, 452], "kinetic_energy_percent": {"O": 63, "La": 21, "Mn": 16}}, {"branches": 16, "range_cm-1": [742, 905], "kinetic_energy_percent": {"O": 80, "Mn": 20}}], "zero_point_energy_meV_per_atom": 65.9, "vibrational_free_energy_meV_per_atom": {"50 K": 66, "100 K": 64, "200 K": 52, "298 K": 33, "600 K": -62, "1000 K": -242}, "vibrational_entropy_J_per_K_mol_atoms": {"50 K": 1.8, "100 K": 6.4, "200 K": 15.2, "298 K": 22.2, "600 K": 37.1, "1000 K": 49.1}, "isochoric_heat_capacity_J_per_K_mol_atoms": {"50 K": 3.9, "100 K": 9.5, "200 K": 15.9, "298 K": 19.1, "600 K": 22.9, "1000 K": 24.2}, "isochoric_specific_heat_at_298_K_J_per_g_K": 0.444, "mean_on_site_force_constant_N_per_m": {"La": 154, "Mn": 678, "O": 219}, "rms_displacement_along_one_axis_at_298_K_Å": {"La": 0.08, "Mn": 0.075, "O": 0.106}, "rms_displacement_along_one_axis_at_0_K_Å": {"La": 0.035, "Mn": 0.039, "O": 0.063}, "rms_displacement_by_axis_at_298_K_Å": {"La": {"a": 0.08, "b": 0.078, "c": 0.079}, "Mn": {"a": 0.069, "b": 0.076, "c": 0.077}, "O": {"a": 0.1, "b": 0.109, "c": 0.103}}}, "structure": {"cell": {"a": 6.666, "b": 7.257, "c": 8.381, "beta": 125.89}, "sites": [["La", "4e", 0.1794, 0.1558, 0.2807], ["Mn", "4e", 0.311, 0.6645, 0.1988], ["O", "4e", 0.1043, 0.6598, 0.6102], ["O", "4e", 0.1821, 0.0015, 0.7525], ["O", "4e", 0.3423, 0.6105, 0.0185], ["O", "4e", 0.394, 0.218, 0.1209]], "relaxed_in": "r²SCAN+U (U = 1.7 eV on Mn)", "starting_structure": "a guess, made by putting other elements into another crystal's structure, and relaxing or resizing it with learned potentials"}, "ground_state": {"method": "r²SCAN+U", "program": "dft", "energy_above_hull_meV_per_atom": 61, "magnetic_order": "ferromagnetic", "kind_of_order_is_decided_in_this_method": false}, "notes_on_the_results": {"notes": ["The zone's boundary is listed only where a wave doubles the cell. The softest mode there has 61% of its kinetic energy on La, 23% on O and 16% on Mn, and moves the atoms mostly along a.", "The forces are those of its calculated ferromagnetic order at 0 K.", "The remaining notes are on the crystal's structure and ground state.", "The magnetic order is undecided, since the lowest states are too close to rank with confidence.", "The gap depends on the order: in r²SCAN+U and on the same k-points, another state, with opposed spins and no net moment, has a gap that is 0.28 eV wider."]}, "run_times": {"this_property": ["r²SCAN+U single point, 163 runs (spin-polarised): from 25 s (24 atoms, 96 k-points) to 2.5 min (48 atoms, 48 k-points) on 16 vCPUs, summing to 4.0 h.", "PBEsol+U single point, 4 runs (24 atoms, spin-polarised): from 11 s (16 k-points, light settings) to 20 s (36 k-points) on 4 vCPUs (AMD EPYC), summing to 62 s.", "PBEsol+U single point (24 atoms, 126 k-points, spin-polarised): 21 s on 16 vCPUs (AMD EPYC).", "PBEsol+U search for the lowest filling of the orbitals, 2 runs (24 atoms, 8 k-points, spin-polarised, light settings): 12 to 35 s each on 4 vCPUs (AMD EPYC).", "PBEsol+U relaxation (24 atoms, 36 k-points, spin-polarised, 6 steps): 20 s on 16 vCPUs (AMD EPYC).", "PBEsol+U single point with band energies, 3 runs (24 atoms, 126 k-points, spin-polarised): from 18 s (bands at 14 k-points) to 31 s (bands at 79 k-points) on 16 vCPUs (AMD EPYC), summing to 69 s.", "PBEsol+U DFPT permittivity and Born charges with their ground state (24 atoms, 72 k-points, further k-points of its own for the field's response, spin-polarised): 2.2 min on 16 vCPUs (AMD EPYC).", "phonopy, phonon spectrum and thermal properties from given force constants (24 atoms): 7 s on 4 vCPUs (AMD EPYC).", "phonopy, phonon density of states from given force constants (24 atoms): 3 s on 4 vCPUs (AMD EPYC).", "phonopy, phonon dispersion from given force constants (24 atoms): 2 s on 4 vCPUs (AMD EPYC).", "Together these used 65 vCPU-hours."]}}